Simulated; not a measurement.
{"formula": "Mg2SnSiN4", "space_group": "I-42m", "property": "Pockels effect", "method": {"name": "r²SCAN perturbation theory for χ⁽²⁾, the Raman tensors, the Born charges and the vibrations at Γ, in a clamped cell at 0 K and at low optical frequency", "program": "The DFT code, with our own scripts for combining those by Veithen, Gonze and Ghosez's formula", "known_error": "In our tests on ten bulk crystals with gaps over 1.5 eV in r²SCAN, a main entry was typically 16% from the measured one and 0.6 to 1.3 times it, but three or four times off against films of AlN and GaN, and other entries were rougher."}, "notes": ["r is in Voigt's notation, with x, y and z along a, b and c. Symmetry gives the entries that aren't listed, and all change sign in the inverted crystal.", "Each largest value is over all polarisations of the light and directions of the field. The field's sense, which isn't given, is the one that makes r positive, and its parts' signs follow that.", "A field E changes the refractive index n by −n³rE/2.", "The values leave out spin–orbit coupling.", "The remaining notes are on the crystal's structure and ground state.", "The gap in r²SCAN is typically 20 to 30% too narrow, by our tests."], "values": {"largest_r_pm_per_V": 1.12, "largest_n3r_pm_per_V": 12.0, "largest_n3r_over_the_permittivity_along_the_field_pm_per_V": 1.35, "of_the_largest_r": {"light_polarised": "at θ = 50° from z and φ = 45° from x", "field": "at θ = 65° from z and φ = 45° from x", "electrons_part_pm_per_V": 0.1, "ions_part_pm_per_V": 1.02, "clamped_permittivity_along_the_field": 9.23, "vibrations_that_give_most": [{"frequency_cm-1": 575, "part_pm_per_V": 0.44, "kinetic_energy": "78% on N and 12% on Si"}, {"frequency_cm-1": 418, "part_pm_per_V": 0.37, "kinetic_energy": "38% on Si, 29% on Mg, 23% on N and 11% on Sn"}, {"frequency_cm-1": 732, "part_pm_per_V": 0.26, "kinetic_energy": "70% on N and 29% on Si"}]}, "of_the_largest_n3r_over_the_permittivity": {"light_polarised": "at θ = 60° from z and φ = 45° from x", "field": "at θ = 45° from z and φ = 45° from x", "refractive_index": 2.229, "r_pm_per_V": 1.05, "electrons_part_pm_per_V": 0.1, "ions_part_pm_per_V": 0.96, "clamped_permittivity_along_the_field": 8.62, "vibrations_that_give_most": [{"frequency_cm-1": 624, "part_pm_per_V": 0.53, "kinetic_energy": "83% on N and 13% on Si"}, {"frequency_cm-1": 575, "part_pm_per_V": 0.3, "kinetic_energy": "78% on N and 12% on Si"}]}, "r_pm_per_V": {"r41": -1.03, "r63": -0.8}, "electrons_parts_pm_per_V": {"r41": -0.09, "r63": -0.08}, "ions_parts_pm_per_V": {"r41": -0.94, "r63": -0.72}, "refractive_indices_for_light_polarised": {"across c": 2.277, "along c": 2.105}}, "structure": {"cell": {"a": 4.511, "c": 9.482}, "sites": [["Mg", "4d", 0, 0.5, 0.25], ["Sn", "2a", 0, 0, 0], ["Si", "2b", 0, 0, 0.5], ["N", "8i", 0.2196, 0.2196, 0.3866]], "relaxed_in": "r²SCAN", "starting_structure": "a calculated one from the Alexandria database"}, "ground_state": {"method": "r²SCAN", "program": "dft", "energy_above_hull_meV_per_atom": 74, "magnetic_order": "none"}, "notes_on_the_results": {"notes": ["The electrons' response keeps r²SCAN's own gap, which is about 1.9 eV on its k-mesh, though a mesh can miss the band edges. The cell is clamped, as above its acoustic resonances, so the part that a piezoelectric strain adds is left out.", "The product n³r is largest for about the same light and field as r."]}, "run_times": {"this_property": ["r²SCAN DFPT Raman tensors and χ⁽²⁾ with their ground state (8 atoms, 5×5×5 k-mesh, 8×8×8 k-mesh for the density and further k-points of its own for the field's response): 43 s on 16 vCPUs (AMD EPYC).", "r²SCAN DFPT Γ-point phonons, permittivity and Born charges with their ground state (8 atoms, 147 k-points, further k-points of its own for the field's response): 53 s on 4 vCPUs (Intel Xeon Platinum 8259CL).", "Together these used 15 vCPU-minutes."]}}